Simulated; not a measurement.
{"formula": "CaCO3", "space_group": "R-3c", "property": "relaxed structure and formation energy", "method": {"name": "r²SCAN", "program": "dft", "known_error": "On oxides and halides in our tests, it missed measured formation enthalpies by 0.07 eV per atom and volumes by 1% on average. Its competing phases and elements may have used any of our builds. Put on one zero, their energies agreed within 0.13 meV per atom in nine of ten, but about one magnetic run in fifty ended in another state."}, "notes": ["A learned potential took the relaxation's first steps, and DFT finished it. No distortion of lower symmetry was looked for, except any that an order of spins or orbitals brings, so the crystal may be unstable against one.", "The hull is built from a list of measured and predicted phases of these elements, in the same method. Most of those were relaxed by a learned potential and then loosely by DFT, which in a few left the potential's cell as it was.", "The formation energy is relative to fcc Ca, graphite and O₂ molecules.", "The gap in r²SCAN is typically 20 to 30% too narrow, by our tests."], "structure": {"cell": {"a": 5.003, "c": 16.966}, "sites": [["Ca", "6b", 0, 0, 0], ["C", "6a", 0, 0, 0.25], ["O", "18e", 0.2571, 0, 0.25]], "relaxed_in": "r²SCAN", "before_relaxation": {"source": "a calculated one from the Materials Project", "space_group": "P2_1/c", "cell": {"a": 6.342, "b": 5.029, "c": 8.035, "beta": 107.06}, "sites": [["Ca", "4e", 0.243, 0.2463, 0.2342], ["C", "4e", 0.2537, 0.747, 0.4987], ["O", "4e", 0.1277, 0.6011, 0.3773], ["O", "4e", 0.2426, 0.0027, 0.4857], ["O", "4e", 0.3864, 0.6365, 0.634]]}}, "values": {"formation_energy_eV_per_atom": -2.433, "energy_above_hull_meV_per_atom": 0, "cohesive_energy_eV_per_atom": 6.08, "band_gap_eV": 5.8, "gap_is_direct": false, "least_direct_gap_eV": 5.91, "density_g_per_cm3": 2.71, "volume_Å3_per_atom": 12.26, "magnetic_order": "none", "dimensions_of_bonding": 3, "is_polar": false, "nearest_neighbours_Å": {"C–O": 1.29, "Ca–O": 2.36}, "neighbours": {"Ca": "6 O at 2.36 Å [CaO₆ octahedron]", "C": "3 O at 1.29 Å", "O": "1 C at 1.29 Å and 2 Ca at 2.36 Å"}, "lowest_mixture_of_other_formulas": [{"formula": "Ca2CO4", "space_group": "Pnma", "share_of_atoms": 0.7, "formation_energy_eV_per_atom": -2.573}, {"formula": "CO2", "space_group": "Pa-3", "share_of_atoms": 0.3, "formation_energy_eV_per_atom": -1.365, "structure_is_from": "the Materials Project"}], "energy_above_that_mixture_meV_per_atom": -223}, "measured": ["Measured at 297 K: a = 4.988 Å and c = 17.061 Å (Markgraf and Reeder, American Mineralogist 70, 590, 1985; COD 9000965). The relaxed volume is the same. In the measured cell, the relaxed fractional coordinates put every atom within 0.01 Å of its measured place.", "The measured enthalpy of formation is −2.504 eV per atom, at 298 K, taken here to be of the form with space group R-3c (quoted by Duan et al., PLoS One, 2016).", "The measured bulk modulus is 76.1 GPa, a Voigt–Reuss–Hill average, at room temperature, from elastic constants by Brillouin spectroscopy, on a single crystal (Chen et al., American Mineralogist, 2001).", "The measured isotropic shear modulus is 32.8 GPa, a Voigt–Reuss–Hill average, at room temperature, from elastic constants by Brillouin spectroscopy, on a single crystal (Chen et al., American Mineralogist, 2001).", "The measured isotropic Poisson's ratio is 0.309, at room temperature, from the bulk and shear moduli (assessed by Schmitt, Treatise on Geophysics, 2015).", "The measured hardness is 1.08 GPa, a mean Vickers hardness, by microindentation, on polished sections of the mineral (Young, thesis, 1961).", "The measured longitudinal speed of sound is 6.53 km/s, from the elastic constants, on a single crystal (quoted by Kieffer, Reviews of Geophysics and Space Physics, 1979).", "The measured transverse speed of sound is 3.44 km/s, from the bulk and shear moduli (assessed by Schmitt, Treatise on Geophysics, 2015).", "The measured heat capacity is 16.7 J/(K·mol of atoms), at 298 K, from a thermochemical table (quoted by the CRC Handbook of Chemistry and Physics, 2000).", "The measured standard entropy is 18.34 J/(K·mol of atoms), at 298 K, from a thermochemical table (quoted by the CRC Handbook of Chemistry and Physics, 2000).", "The measured linear thermal expansion is 4.38 × 10⁻⁶/K, from 293 to 373 K, by dilatometry, on a natural single crystal (Rosenholtz and Smith, 1949).", "The measured linear thermal expansion is 23.58 × 10⁻⁶/K, along c, from 293 to 373 K, by dilatometry, on a natural single crystal (Rosenholtz and Smith, 1949).", "The measured linear thermal expansion is −5.22 × 10⁻⁶/K, in the basal plane, from 293 to 373 K, by dilatometry, on a natural single crystal (Rosenholtz and Smith, 1949).", "The measured thermal conductivity of the lattice is 3.63 W/(m K), along c, in the direction of greatest conductivity, at 303 K, on a single crystal (quoted by Diment and Pratt, U.S. Geological Survey Open-File Report 88-690, 1988).", "The measured thermal conductivity of the lattice is 3.16 W/(m K), in the basal plane, in the direction of least conductivity, at 303 K, on a single crystal (quoted by Diment and Pratt, U.S. Geological Survey Open-File Report 88-690, 1988).", "The measured highest Raman-active phonon that isn't an LO mode is 1440 cm⁻¹, by Raman spectroscopy, on a powder (Kim et al., RSC Advances, 2023).", "The measured static permittivity is 8.84, at 900 MHz, at room temperature, by matching to immersion liquids, on a powdered mineral (Church et al., Bureau of Mines Report of Investigations 9194, 1988).", "The measured static permittivity is 8.31, along c (quoted by Boström et al., arXiv:2309.08240, 2023).", "The measured static permittivity is 8.68, in the basal plane (quoted by Boström et al., arXiv:2309.08240, 2023).", "The measured electronic permittivity is 2.17, along c, by far-infrared reflectance (quoted by Janovec et al., 2025).", "The measured electronic permittivity is 2.63, in the basal plane, by far-infrared reflectance (quoted by Janovec et al., 2025).", "The measured refractive index is 1.486, for light of 589 nm polarised along c, on a single crystal (quoted by Winchell and Meek, 1947).", "The measured refractive index is 1.658, for light of 589 nm polarised in the basal plane, on a single crystal (quoted by Winchell and Meek, 1947).", "The measured quadrupole coupling of its Ca atoms is 1.39 ± 0.1 MHz, for ⁴³Ca, by nuclear magnetic resonance (quoted by Widdifield et al., Physical Chemistry Chemical Physics, 2014).", "The measured isotropic chemical shift of its C atoms is 168.7 ppm, relative to tetramethylsilane, by solid-state NMR, on calcite in carbonated calcium silicates (Jensen and Skibsted, Magnetic Resonance in Chemistry, 2025).", "The measured elastic constants are C₁₁ = 149.4 GPa, C₁₂ = 57.9 GPa, C₁₃ = 53.5 GPa, C₃₃ = 85.2 GPa and C₄₄ = 34.1 GPa, at room temperature, by Brillouin spectroscopy, on a single crystal (Chen et al., American Mineralogist, 2001).", "The measured elastic constant C₆₆ is 46 GPa, at room temperature, by Brillouin spectroscopy, on a natural crystal (quoted by Pennacchioni, thesis, 2022).", "A measured enthalpy of formation is usually for about 298 K, and from the elements in their standard states. It includes zero-point motion and the heat that the compound and its elements take up from 0 K, which a calculated formation energy leaves out.", "Measured: cohesive energy 2850 kJ/mol (standard enthalpy of atomization).", "Measured: cohesive energy 5.916 eV per atom.", "Measured: cohesive energy 2850 kJ/mol, or 5.908 eV per atom (standard enthalpy of atomisation).", "Measured: density 2.71 g/cm³ (calcite, 298 K).", "Measured: density 2.7 g/cm³ (calcite).", "Measured: density 2.72 g/cm³ (calcite, from specific gravity).", "Measured: formation enthalpy -1207 kJ/mol (marble (calcite), 298 K).", "Measured: formation enthalpy -289.5 kcal/mol, or -2.511 eV/atom (calcite, 298 K).", "Measured: formation enthalpy -1207 kJ/mol, or -2.502 eV/atom (trigonal).", "Measured: volume 12.25 Å³/atom (297 K, diffraction).", "Measured: volume 12.24 Å³/atom (diffraction)."], "notes_on_the_results": {"notes": ["The crystal's relaxation began in space group P2_1/c with 20 atoms in the primitive cell, and ended within 0.03 Å of the higher symmetry of space group R-3c.", "Through its 6 O, Ca shares corners with 6 Ca (Ca–O–Ca 118°) and 6 C. Through its 3 O, C shares corners with 6 Ca.", "Another structure of this formula, a measured one (COD 2100187) in space group Pnma, is level with the crystal, and its volume is about 9% smaller.", "The relaxed crystal is itself among the listed phases, one from the Materials Project, and the Materials Project or the COD lists a sample in its space group.", "No moments survive from a start with parallel spins.", "The band gap is indirect, from the zone-boundary point k = (0, 0.5, 1) to a point near k = (0, 0, 1.07). The least direct gap lies at the zone-boundary point k = (0, 0.5, 1). Here k is in the reciprocal axes of the conventional cell."]}, "run_times": {"relaxation_and_ground_state": ["The learned potential PET-MAD, first guess at the structure, which DFT may not use (20 atoms): 17 s on 4 vCPUs (AMD EPYC).", "r²SCAN single point, 3 runs: from 5 s (10 atoms, 108 k-points, spin-polarised) to 15 s (20 atoms, 36 k-points, spin-polarised) on 4 vCPUs (AMD EPYC), summing to 30 s.", "r²SCAN relaxation, 3 runs (20 atoms): from 6 s (36 k-points, 6 steps) to 11 s (150 k-points, 2 steps) on 16 vCPUs (AMD EPYC), summing to 26 s.", "r²SCAN relaxation (10 atoms, 108 k-points, 2 steps): 6 s on 4 vCPUs (AMD EPYC).", "r²SCAN single point with band energies, 2 runs (10 atoms, 108 k-points): 6 s (bands at 18 k-points) and 9 s (bands at 66 k-points) on 4 vCPUs (AMD EPYC).", "Together these used 11 vCPU-minutes."]}}